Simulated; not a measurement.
{"formula": "CuAlCOCl4", "space_group": "P-1", "property": "surface energy and band edges", "of": {"face": "(0 0 1)", "termination": "Cl, with Cl at 1.29 Å and CuAlCO at 1.71 Å beneath it as cut"}, "method": {"name": "r²SCAN+rVV10 on a slab, with HSE06 for the band edges that are marked so", "program": "dft", "known_error": "In our tests on ten faces, ionisation energies were on average 0.4 eV off in HSE06 and 0.8 in r²SCAN, and up to 1.1 and 1.7 too low (MgO), and seven faces' affinities 0.3 and 0.4 eV off on average, and up to 0.9 and 1.2; the surface energy is untested."}, "notes": ["Layers, chains or molecules can stay where the learned potential left them, with forces under the limit, so the outer atoms' moves are unsure.", "The cut breaks 4.4 Cu–Cl (2.34 Å) bonds per nm², for the two new faces together.", "The slab is bare and stoichiometric. A learned potential (PET-OMat) chose its cut and starting positions, from which r²SCAN+rVV10 relaxed it, with its middle held. A reconstruction may have been missed.", "The remaining notes are on the crystal's structure and ground state.", "r²SCAN binds monovalent Cu in halides too weakly against divalent Cu and the metal, by 0.3 to 0.5 eV for each Cu atom in our tests against measurement. So it makes the real CuCl, CuBr and CuI unstable, and halides with less Cu too stable.", "r²SCAN+rVV10 puts Cu's and Ag's filled d levels too high, so such a compound's gap is typically 1 to 2 eV too narrow, and can close."], "caution": "Some of these results are doubtful; see the notes after them.", "structure": {"cell": {"a": 6.889, "b": 6.664, "c": 8.443, "alpha": 69.93, "beta": 84.7, "gamma": 86.1}, "sites": [["Cu", "2i", 0.2421, 0.0266, 0.2256], ["Al", "2i", 0.2497, 0.214, 0.7612], ["C", "2i", 0.2639, 0.294, 0.2265], ["O", "2i", 0.2859, 0.4562, 0.2359], ["Cl", "2i", 0.0195, 0.1814, 0.6139], ["Cl", "2i", 0.211, 0.4964, 0.8212], ["Cl", "2i", 0.2569, 0.9266, 0.9846], ["Cl", "2i", 0.4824, 0.7912, 0.3926]], "relaxed_in": "r²SCAN+rVV10", "starting_structure": "a calculated one from the Materials Cloud three-dimensional crystals database, as copied in the data set Massive Atomic Diversity", "slab": {"atoms": 48, "thickness_A": 23.7, "surface_cell": {"a": 6.89, "b": 6.66, "gamma": 86.1}}}, "values": {"surface_energy_J_per_m2": 0.18, "ionisation_energy_eV": 7.66, "electron_affinity_eV": 3.64, "ionisation_energy_hse06_eV": 8.6, "electron_affinity_hse06_eV": 3.1, "gap_at_face_eV": 4.02, "tensile_surface_stress_averaged_over_directions_N_per_m": 0.2, "outer_atoms_move_out_from_slab_middle_A": {"Cl": -1.48}}, "ground_state": {"method": "r²SCAN+rVV10", "program": "dft", "energy_above_hull_meV_per_atom": 134, "magnetic_order": "none"}, "notes_on_the_results": {"notes": ["Relaxing moves Cl atoms by up to 2.5 Å, so the values are of a face that has rearranged, and may no longer end as it was cut.", "Another cut of this face gives 0.097 J/m².", "The remaining notes are on the crystal's structure and ground state.", "The crystal's relaxation moved far from the starting structure."]}, "run_times": {"this_property": ["The learned potential PET-OMat, first guess at the structure, which DFT may not use (16 atoms): 12 s on 4 vCPUs (Intel Xeon).", "The learned potential PET-OMat, screening and relaxations of candidate slabs, 3 runs (at most 128 atoms): from 91 s (1 face) to 10 min (15 faces) on 16 vCPUs (Intel Xeon), summing to 13 min.", "r²SCAN+rVV10 relaxation in a fixed cell, 8 runs (cell with vacuum): from 13 s (32 atoms, 9 k-points, 5 steps) to 50 s (48 atoms, 9 k-points, 7 steps) on 16 vCPUs, summing to 4.0 min.", "r²SCAN+rVV10 single point, 14 runs: from 4 s (16 atoms, 45 k-points) to 41 s (48 atoms, 12 k-points, cell with vacuum) on 16 vCPUs, summing to 3.4 min.", "r²SCAN+rVV10 single point (32 atoms, 4 k-points, cell with vacuum): 26 s on 4 vCPUs (Intel Xeon).", "r²SCAN+rVV10 single point with band energies, 4 runs (48 atoms, bands at 20 k-points, cell with vacuum): from 24 s (9 k-points) to 68 s (12 k-points) on 16 vCPUs, summing to 2.9 min.", "r²SCAN+rVV10 single point with band energies, 2 runs (16 atoms, bands at 1 k-point): 12 s (18 k-points) and 15 s (24 k-points) on 4 vCPUs (Intel Xeon).", "HSE06 single point with band energies (16 atoms, 18 k-points, bands at 4 k-points): 12 s on 16 vCPUs (AMD EPYC).", "HSE06 single point, 4 runs (32 atoms, 4 k-points, cell with vacuum): 27 to 49 s each on 16 vCPUs, summing to 2.3 min.", "Together these used 7.0 vCPU-hours.", "These runs were for 4 cuts of its faces together."]}}